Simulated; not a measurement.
{"formula": "CaIn2HfO6", "space_group": "R3", "property": "refractive index and optical absorption", "method": {"name": "r²SCAN by independent particles, moved to HSE06's gap, without excitons, local fields, phonons or spin–orbit coupling", "program": "dft", "known_error": "In our tests on 54 crystals with direct gaps over 1.2 eV, it missed the refractive index measured below the gap by 3% on average, while Abbe numbers were about a quarter too high, and absorption near the edge was often only half the measured."}, "notes": ["The remaining notes are on the crystal's structure and ground state.", "The gap in r²SCAN is typically 20 to 30% too narrow, by our tests."], "values": {"refractive_index_at_long_wavelengths": 1.96, "electronic_permittivity": 3.84, "refractive_index_at_589_nm": 2.0, "refractive_index_at_589_nm_by_polarisation": {"across c": 2.01, "along c": 1.97}, "birefringence_at_long_wavelengths": 0.042, "birefringence_at_589_nm": 0.044, "abbe_number": 34, "onset_of_direct_absorption_at_1_per_μm_eV": 4.31, "onset_above_band_gap_eV": 0.13, "onset_of_direct_absorption_at_10_per_μm_eV": 5.02, "direct_absorption_at_589_nm_per_μm": 0, "efficiency_of_an_ideal_solar_cell_0.5_μm_thick_by_direct_absorption_percent": 0.0}, "structure": {"cell": {"a": 5.548, "c": 14.742}, "sites": [["Ca", "3a", 0, 0, 0], ["In", "3a", 0, 0, 0.2171], ["In", "3a", 0, 0, 0.7197], ["Hf", "3a", 0, 0, 0.5096], ["O", "9b", 0.0146, 0.3564, 0.7832], ["O", "9b", 0.0657, 0.6916, 0.2761]], "relaxed_in": "r²SCAN", "starting_structure": "a calculated one from the Alexandria database"}, "ground_state": {"method": "r²SCAN", "program": "dft", "energy_above_hull_meV_per_atom": 67, "magnetic_order": "none"}, "notes_on_the_results": {"notes": ["Every transition is moved up by 0.92 eV, which makes the least direct gap 4.20 eV, as in HSE06. The band gap in HSE06 is 4.17 eV, and without phonons nothing is absorbed between the two.", "The transition across r²SCAN's least direct gap, at Γ, is allowed: its Kane energy 2|p|²/m is 1.41 eV, as a mean over polarisations (2.1 across c and 0.00 along c). That is summed over the 2 transitions within about 0.03 eV of the lowest.", "Some polarisation reaches 1 per μm at 4.25 eV, and at 4.52 eV all of them do, a spread of 0.27 eV. By axis, it is first reached at 4.25 eV across c and 4.52 eV along c.", "Up to 11 eV, the mean ε₂, smoothed by 0.1 eV, has peaks of 4.0 at 7.0 eV, 4.2 at 7.8 eV and 4.5 at 9.2 eV.", "The onsets share the error of HSE06's gap. In our tests on crystals other than halides to which it gave 4 to 6 eV, HSE06 missed 14 measured band gaps by 0.4 eV on average, nearly always too narrow, and 28 edges of absorption by as much, either way."]}, "run_times": {"this_property": ["HSE06 single point with band energies (10 atoms, 50 k-points, bands at 4 k-points): 22 s on 16 vCPUs (AMD EPYC).", "r²SCAN single point with independent-particle optics, 2 runs (10 atoms, 5×5×5 k-mesh): 13 s (1 k-point for the optics, 26 empty bands) and 4.9 min (40 empty bands, k·p interpolation between the k-points) on 4 vCPUs (AMD EPYC).", "Together these used 26 vCPU-minutes."]}}